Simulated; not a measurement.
{"formula": "Pb4V2O4(Se2O5)(SeO3)4", "space_group": "Fdd2", "property": "relaxed structure and ground state", "method": {"name": "RPBE", "program": "dft", "in_general": "The crystal is relaxed with density functional theory in a plane-wave PAW code, using RPBE, a GGA functional, with spin. DFT starts from a learned potential's guess (PET-MAD or PET-OMat) where that lies near the starting structure, and from the starting structure too where the guess goes far. A few collinear magnetic orders are tried wherever a moment survives, and the relaxation keeps the starting symmetry unless such an order lowers it. All this is at 0 K, for perfectly ordered crystals, without zero-point energy, spin–orbit coupling, a Hubbard U or long-range dispersion forces.", "caveats": ["Spin–orbit coupling, which is left out, may narrow this gap. In our tests on 186 insulators with lead, pooled over methods from PBE and r²SCAN to hybrids and G₀W₀, it took 0.3 eV off the gap in the median, and up to 1.4."]}, "structure": {"cell": {"a": 12.715, "b": 29.298, "c": 14.444}, "sites": [["Pb", "16b", 0.0972, 0.1944, 0], ["Pb", "16b", 0.1481, 0.1079, 0.7231], ["V", "16b", 0.1096, 0.1335, 0.2517], ["Se", "16b", 0.0963, 0.0701, 0.951], ["Se", "16b", 0.1013, 0.4353, 0.7174], ["Se", "16b", 0.1249, 0.0187, 0.5383], ["O", "8a", 0, 0, 0.4818], ["O", "16b", 0.0147, 0.4215, 0.521], ["O", "16b", 0.0343, 0.3947, 0.7828], ["O", "16b", 0.0403, 0.1938, 0.5338], ["O", "16b", 0.0483, 0.0636, 0.8403], ["O", "16b", 0.0787, 0.0472, 0.6341], ["O", "16b", 0.0659, 0.1608, 0.1596], ["O", "16b", 0.0729, 0.2202, 0.8291], ["O", "16b", 0.0822, 0.1521, 0.3821], ["O", "16b", 0.0789, 0.3358, 0.4706], ["O", "16b", 0.0943, 0.3736, 0.1932]], "relaxed_in": "RPBE", "starting_structure": "a measured one from the Crystallography Open Database", "before_relaxation": {"space_group": "Fdd2", "cell": {"a": 12.215, "b": 25.029, "c": 13.015}, "sites": [["Pb", "16b", 0.1076, 0.2117, 0], ["Pb", "16b", 0.1216, 0.1295, 0.722], ["V", "16b", 0.1074, 0.1321, 0.2568], ["Se", "16b", 0.0979, 0.0598, 0.9608], ["Se", "16b", 0.1096, 0.4501, 0.7256], ["Se", "16b", 0.118, 0.0287, 0.5089], ["O", "8a", 0, 0, 0.4459], ["O", "16b", 0.0154, 0.427, 0.5333], ["O", "16b", 0.0303, 0.4059, 0.7921], ["O", "16b", 0.0435, 0.2107, 0.5601], ["O", "16b", 0.0477, 0.0562, 0.8403], ["O", "16b", 0.0582, 0.0557, 0.6135], ["O", "16b", 0.0593, 0.1678, 0.1602], ["O", "16b", 0.0693, 0.2258, 0.8046], ["O", "16b", 0.0697, 0.1571, 0.3961], ["O", "16b", 0.0772, 0.3317, 0.4604], ["O", "16b", 0.0874, 0.3697, 0.2046]]}}, "values": {"volume_Å3_per_atom": 20.38, "density_g_per_cm3": 4.3, "formation_energy_eV_per_atom": -1.152, "band_gap_eV": 2.41, "least_direct_gap_eV": 2.41, "magnetic_order": "none"}, "measured": ["Measured at an unlisted temperature: a = 12.215 Å, b = 25.029 Å and c = 13.015 Å (Yeon et al., Inorganic Chemistry, 2011; COD 4327891). The relaxed volume is 35.2% larger. In the measured cell, the relaxed fractional coordinates put the farthest atom 0.63 Å from its measured place. One Se atom's 3 nearest O in the measured crystal lie at a mean of 1.69 Å, and in the relaxed one the same atoms lie at a mean of 1.74 Å. Either the calculation or the measurement may be at fault, since published coordinates are often much less sure than the cell."], "notes_on_the_results": {"notes": ["Relaxed Pb₄V₂O₄(Se₂O₅)(SeO₃)₄: space group Fdd2, 66 atoms in the primitive cell, 20.38 Å³ per atom, 4.30 g/cm³", "Neighbours: Pb1 has 5 O at 2.35 to 2.88 Å [1 more O at 3.40 Å]. Pb2 has 4 O at 2.37 to 2.70 Å [PbO₄, all to one side, with angles of 59 to 136°; 2 more O at 3.07 to 3.16 Å]. V has 5 O (2 at 1.65 to 1.67 and 3 at 1.97 to 2.06 Å, the nearest two 110° apart). Se1, Se2 and Se3 have 3 O at 1.68 to 1.87 Å [SeO₃ trigonal pyramid]. O1 has 2 Se at 1.87 Å (128° apart). O2 and O3 have 1 Se at 1.74 to 1.75 Å and 1 V at 1.97 to 2.06 Å (Se–O–V 126 to 131°). O4, O6, O8 and O11 have 1 Se at 1.68 to 1.74 Å and 1 Pb at 2.35 to 2.60 Å (Se–O–Pb 107 to 132°). O5 has 1 Se at 1.72 Å and 2 Pb at 2.48 and 2.88 Å. O7 and O10 have 1 V at 1.65 to 1.67 Å and 1 Pb at 2.44 to 2.54 Å (V–O–Pb 133 to 150°). O9 has 1 Se at 1.78 Å, 1 V at 1.99 Å (Se–O–V 136°) and 1 Pb at 2.70 Å. The shortest Pb–V distance is 3.79 Å.", "DFT ends in this structure both from the starting structure and from a learned potential's guess.", "Formation energy: −1.152 eV per atom, from fcc Pb (space group Fm-3m), bcc V (space group Im-3m), trigonal Se (space group P3_121) and O₂ molecules.", "Magnetism: no moments survive from a start with parallel spins.", "Band gap (RPBE): 2.41 eV, direct, at Γ. Spin–orbit coupling, which is left out, may narrow this gap. In our tests on 186 insulators with lead, pooled over methods from PBE and r²SCAN to hybrids and G₀W₀, it took 0.3 eV off the gap in the median, and up to 1.4."]}, "run_times": {"this_calculation": ["The learned potential PET-OMat, first guess at the structure, which DFT may not use (66 atoms): 19 s on 4 vCPUs (Intel Xeon).", "RPBE single point, 3 runs (66 atoms): from 23 s (9 k-points, spin-polarised) to 37 s (32 k-points) on 16 vCPUs (AMD EPYC), summing to 94 s.", "RPBE relaxation, 4 runs (66 atoms, 9 k-points): from 22 s (2 steps) to 83 s (14 steps) on 16 vCPUs, summing to 3.3 min.", "RPBE single point with band energies, 2 runs (66 atoms, 9 k-points): 30 s (bands at 4 k-points) and 42 s (bands at 22 k-points) on 16 vCPUs.", "Together these used 98 vCPU-minutes."]}}